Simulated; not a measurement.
{"formula": "Y5C", "space_group": "R-3m", "property": "phonon-limited electrical resistivity", "method": {"name": "An attempt at harmonic phonons and their coupling to the electrons by linear response in r²SCAN, without spin–orbit coupling, and then at the Boltzmann equation, whose result our own script scales to the converged plasma energy", "program": "dft", "known_error": "In our tests it gave 0.35 to 1.6 times the measured resistivities of 37 compounds, and typically 0.85 times."}, "notes": ["Spin fluctuations are left out, and if they are strong here they would add to the resistivity.", "The remaining notes are on the crystal's structure and ground state.", "r²SCAN can give a metal moments that are too large, or that the real one lacks, and can choose the wrong order."], "caution": "Some of these results are doubtful; see the notes after them.", "values": {"resistivity_300K_microohm_cm": null}, "structure": {"cell": {"a": 3.608, "c": 45.516}, "sites": [["Y", "3a", 0, 0, 0], ["Y", "6c", 0, 0, 0.1962], ["Y", "6c", 0, 0, 0.3975], ["C", "3b", 0, 0, 0.5]], "relaxed_in": "r²SCAN", "starting_structure": "a calculated one, made by putting other elements into a structure from the Materials Project or the Crystallography Open Database and relaxing it with the learned potential PET-OMat"}, "ground_state": {"method": "r²SCAN", "program": "dft", "energy_above_hull_meV_per_atom": 31, "magnetic_order": "antiferromagnetic"}, "notes_on_the_results": {"notes": ["No value is given. The ground state has moments, which a run in PBEsol didn't keep, and this calculation is of the crystal without them.", "Its Fermi surface has features that are too fine for the mesh. There were 3 runs, in which the phonons' mesh, the k-points and the Fermi surface's mesh stood for supercells of the following widths. At 14, 29 and 86 Å, the Fermi surface wasn't well resolved, and λ was 0.68. At 14, 29 and 115 Å, the same happened. At 14, 29 and 173 Å, the same happened. No larger mesh was tried, by our limits on a calculation's memory and time. The run's numbers follow all the same. They may be far off.", "The DFT code relaxed the crystal again in r²SCAN, where its volume is 0.5% smaller. Linear response gave its harmonic phonons and their coupling to the electrons, on a mesh that stands for a supercell 14 Å wide. The electrons' smearing of 0.4 eV, with which the phonons were calculated, can hide a weak charge-density wave. For the sums over the Fermi surface, the phonons and their coupling were interpolated onto a much denser mesh.", "By the Boltzmann equation, phonons give a perfect crystal 148 μΩ cm at 300 K, as the inverse of its mean conductivity. It is 125 in the plane of a and b, and 233 along c.", "Carriers, in r²SCAN: a plasma energy of 1.97 eV, 1.30 states per eV per atom at the Fermi level, and a root mean square speed of 0.18 × 10⁶ m/s. The plasma energy is a root mean square over directions. It is 2.13 in the plane of a and b, and 1.61 along c. The density of states is averaged over much less than 0.1 eV, and a mean over that range differs from it.", "Scattering: λ = 0.68, and λ_tr = 0.75 with each collision counted by how much it turns the current. Half of λ_tr comes from phonons under 10.0 meV. The lifetime, by Drude's formula, is 8.53 fs.", "In μΩ cm, the resistivity is 1207 λ_tr over the square of the plasma energy in eV, times 0.97 for how fully 300 K excites the phonons, and times 0.65 for the rest: the current favours the states that scatter least, and the bands change within kT of the Fermi level. With only the temperature and the phonons' excitation changed, as in Ziman's formula, it rises by 0.351% per K at 300 K, and falls to 29.6 μΩ cm at 77 K, where that formula errs high. Half of the resistivity at 77 K comes from phonons under 9.2 meV.", "The mean free path, weighted by the current, is 2.22 nm. That is so short that a real crystal's resistivity would begin to saturate, below this value. A square wire 8 nm wide along a, the best of three directions at right angles, would have 153 μΩ cm, if its walls scatter every electron diffusely. Wires in other directions may differ: in our two tests on cubic metals, they gave up to 7% more in NiAl, and about twice as much in ReO₃.", "By Drude's formula, the resistivity is scaled from the plasma energy on the Fermi surface's mesh to the converged one. The mean free path isn't scaled, and its change with the mesh isn't given. With an eighth of the points on the mesh for the Fermi surface, the resistivity comes out within 1%, and the wire's differs by under 1%. The density of states on the mesh for the Fermi surface is 18% above the converged one, so λ is probably about as much too high. The figure that is given for the states at the Fermi level is the converged one, and not the mesh's. These numbers are from the run at 14, 29 and 173 Å. At q = (0, 0, 1.5) and q = (0.5, 0, 0.5) in the reciprocal axes of the cell that is given, where a distortion would double the primitive cell, the phonons are merely interpolated, so an instability there could be missed."]}, "run_times": {"this_property": ["r²SCAN single point, 2 runs (6 atoms): 5 s (64 k-points) and 10 s (675 k-points) on 4 vCPUs (Intel Xeon).", "r²SCAN relaxation (6 atoms, 200 k-points, 4 steps): 10 s on 4 vCPUs (Intel Xeon).", "r²SCAN DFPT electron–phonon coupling with its ground state, Boltzmann resistivity and Eliashberg equations (6 atoms, 128 k-points, 16-point q-mesh, 3,456-point fine k- and q-mesh): 20 min on 16 vCPUs (Intel Xeon).", "r²SCAN DFPT electron–phonon coupling with its ground state, Boltzmann resistivity and Eliashberg equations, 2 runs (6 atoms, 128 k-points, 16-point q-mesh): 7.4 min (8,192-point fine k- and q-mesh) and 14 min (27,648-point fine k- and q-mesh) on 60 vCPUs (AMD EPYC).", "Together these used 26 vCPU-hours."]}}